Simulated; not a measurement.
{"formula": "Nb2Te2S", "space_group": "P2_1/m", "property": "optical response and colour of a metal", "method": {"name": "r²SCAN", "program": "dft", "known_error": "In our tests on 21 metals, its reflectance near 633 nm missed the measured one by 4 percentage points in the median, but by 19 to 28 in copper, TiN and AuAl₂, and in an earlier test by 38 in VN."}, "notes": ["The spectrum is that of independent particles, without local fields or spin–orbit coupling. The free electrons' damping isn't calculated, but taken as 0.1 eV. The transitions between bands are smeared by 0.1 eV, and their lifetimes, which would smooth peaks and dips, are left out.", "A reflectance is a flat surface's at normal incidence, and the colour is that of its mirror reflection in daylight. They and ε are means over polarisations. The film is free-standing and has that mean ε, and the sunlight is AM1.5G. The sphere is far smaller than the wavelength, and a value for a range is a mean over photon energy. The dip is the lowest clear local minimum from 390 to 750 nm, and its place is only rough.", "The lowest plasmon is taken as the first energy at which ε₁ rises through zero with an ε₂ under 2, or under 5 if that zero is sharp. The strongest peak of energy loss can lie far higher. Over 8 eV ε₁ often grazes zero, so the plasmon can be many eV wide, and another zero could have counted. Its energy hasn't been tested against measurement."], "structure": {"cell": {"a": 6.863, "b": 3.588, "c": 9.593, "beta": 101.96}, "sites": [["Nb", "2e", 0.1094, 0.25, 0.1152], ["Nb", "2e", 0.3274, 0.25, 0.5056], ["Te", "2e", 0.5221, 0.25, 0.2807], ["Te", "2e", 0.9742, 0.25, 0.6608], ["S", "2e", 0.7577, 0.25, 0.0083]], "relaxed_in": "r²SCAN", "starting_structure": "a calculated one, made by putting other elements into a structure from the Materials Project or the Crystallography Open Database and relaxing it with the learned potential PET-OMat"}, "values": {"unscreened_plasma_energy_of_free_electrons_eV": 1.91, "least_unscreened_plasma_energy_over_polarisations_eV": 1.22, "polarisation_of_plasmon_and_onset": "in the direction in which the crystal conducts best", "lowest_plasmon_eV": 19.65, "interband_onset_eV": null, "reflectance_percent": {"450 nm": 41, "550 nm": 41, "633 nm": 39, "650 nm": 39}, "permittivity_at_633_nm": {"ε1": 12, "ε2": 10}, "dip_in_reflectance": {"wavelength_nm": 750, "reflectance_percent": 35}, "interband_ε2": {"0.5 eV": 33, "0.75 eV": 14, "1 eV": 8.9, "1.25 eV": 9.5, "1.5 eV": 9.4, "2 eV": 11, "3 eV": 14, "5 eV": 11}, "colour_CIELAB": {"L*": 70, "a*": 0, "b*": -1, "C*": 1}, "sunlight_absorbed_by_an_opaque_piece_percent": 59, "daylight_through_a_10_nm_film_percent": 33, "width_of_hyperbolic_range_eV": 0.0, "absorption_of_a_small_sphere_in_water_um2_per_um3": {"400 to 700 nm": 9.3, "700 to 1350 nm": 5.6}, "mean_interband_ε2_from_800_to_2500_nm": 13}, "ground_state": {"method": "r²SCAN", "program": "dft", "energy_above_hull_meV_per_atom": 37, "magnetic_order": "none"}, "notes_on_the_results": {"notes": ["The free electrons' plasma energy is 1.91 eV (2.8 along b, 1.4 perpendicular to the ab plane and 1.2 along a). The plasmon is given for light polarised in the direction in which the crystal conducts best. That polarisation's ε₁ first rises through zero at 1.15 eV, but with an ε₂ of 11 that is too damped to count as a plasmon. The lowest zero that is sharp, or has little loss, is the plasmon at 19.65 eV.", "Up to 8 eV, the mean ε₂ of the transitions between bands has a local peak of 15 at 3.5 eV. For light polarised in the direction in which the crystal conducts best, the ε₂ of the transitions between bands is already over 1 at 0.3 eV, the lowest energy that is looked at, so no onset is given. A clear window, in which it stays under 1 just above the plasmon, is looked for only where the plasmon lies under 5 eV.", "The absorption of a small sphere of it in water has no strong, clear peak between 0.5 and 5 eV, but rises to 42 μm² per μm³ by 5 eV. The sphere's plasmon needs ε₁ near −3.5 and a small ε₂.", "From 5.04 eV to 6.56 eV, ε₁ is negative for one polarisation and positive for another, and that is the widest of several such stretches. But to count as hyperbolic it has to be larger in size than ε₂ in both, and no such range is 0.05 eV wide. Within that stretch it comes nearest at 5.28 eV, where ε is −1.5 + 8.6i along b and 1.8 + 10i at 4° from a."]}, "run_times": {"this_property": ["r²SCAN single point with independent-particle optics (10 atoms, 280 k-points, 140-point k-mesh for the optics, 150 bands, k·p interpolation between the k-points): 36 s on 16 vCPUs (AMD EPYC)."]}}